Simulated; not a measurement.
{"formula": "SbP2O6F2", "space_group": "P-3", "property": "orbital make-up of the electronic states", "method": {"name": "r²SCAN+rVV10, with Löwdin's projections of the states", "program": "our DFT code", "known_error": "In our tests on 61 crystals, our DFT code and VASP agreed within 0.05 eV on a centre and 1 point on a share nine times in ten, but another choice of orbitals often changes a share by 10 to 60% of itself, and typically moves a centre by 0.1 eV, or by 0.3 for an early metal's d and 0.7 for a metal's p."}, "notes": ["Our DFT code projects the states on free atoms' orbitals, made orthogonal by Löwdin's method, and our own script averages over energy, so counts and shares are approximate.", "A shell's centre is the mean energy of the middle 80% of its filled states, over all its element's atoms, and its marks are the means around their 10% and 90% points. Its count includes its share of the bonds, so a formally empty shell has one too.", "Energies are from the valence-band top, and states are counted down to −12 eV, or −17 for Sb 5s. A shell may have gaps between its marks, so its centre is a mean and needn't be a level. Weight in a distant band can pull a mark far out, and the centre too.", "The shares of the highest filled and the lowest empty state are means over any states that are degenerate with them. Those within 0.3 eV can differ, since a flatter band nearby can outweigh that state.", "The rest of the states lies in shells that aren't named, such as most elements' outer s, or in no orbital, as between the atoms.", "These states are calculated without spin–orbit coupling, which would split Sb 5p.", "The remaining notes are on the crystal's structure and ground state.", "r²SCAN+rVV10 can choose the wrong magnetic order, or give one to a crystal that really has none."], "caution": "Some of these results are doubtful; see the notes after them.", "structure": {"cell": {"a": 5.049, "c": 6.805}, "sites": [["Sb", "1a", 0, 0, 0], ["P", "2d", "1/3", "2/3", 0.2423], ["O", "6g", 0.0575, 0.3637, 0.1823], ["F", "2d", "1/3", "2/3", 0.4689]], "relaxed_in": "r²SCAN+rVV10", "starting_structure": "a calculated one from the Alexandria database"}, "values": {"filled_shells": {"Sb 5s": {"electrons_per_atom": 1.3, "centre_eV": -7.71, "lower_mark_eV": -12.6, "upper_mark_eV": 0.0}, "Sb 5p": {"electrons_per_atom": 1.2, "centre_eV": -8.05, "lower_mark_eV": -10.6, "upper_mark_eV": -4.9}, "P 3p": {"electrons_per_atom": 1.0, "centre_eV": -7.54, "lower_mark_eV": -9.3, "upper_mark_eV": -4.5}, "O 2p": {"electrons_per_atom": 4.9, "centre_eV": -5.06, "lower_mark_eV": -8.9, "upper_mark_eV": -3.2}, "F 2p": {"electrons_per_atom": 5.5, "centre_eV": -7.04, "lower_mark_eV": -9.7, "upper_mark_eV": -5.0}}, "shares_within_0.3_eV_of_the_valence_band_top_percent": {"O 2p": 41, "Sb 5s": 41, "P 3p": 4, "F 2p": 2, "the rest": 11}, "shares_within_0.3_eV_of_the_conduction_band_bottom_percent": {"Sb 5s": 42, "O 2p": 39, "P 3p": 4, "F 2p": 2, "the rest": 12}, "shares_of_the_highest_filled_state_percent": {"O 2p": 43, "Sb 5s": 41, "P 3p": 3, "F 2p": 2, "the rest": 11}, "shares_of_the_lowest_empty_state_percent": {"Sb 5s": 40, "O 2p": 40, "F 2p": 3, "P 3p": 1, "the rest": 16}}, "ground_state": {"method": "r²SCAN+rVV10", "program": "our DFT code", "energy_above_hull_meV_per_atom": 51, "magnetic_order": "antiferromagnetic"}, "notes_on_the_results": {"notes": ["What a shell has below the lowest energy that is counted, as in the 2s bands of N, O and F, is left out, so its count can be short. That limit may run through a band here, so the marks and centres of Sb 5p may depend on it.", "The remaining notes are on the crystal's structure and ground state.", "Where a spin is spread over several atoms, as here, the gap in r²SCAN+rVV10 was typically about half of HSE06's in our tests.", "By the formula's charges, its Sb has a partly filled s shell, so in the real crystal those ions may split into two valences, and have no moments. In our tests the lowest forms of BaBiO₃, SrBiO₃ and BiO₂ had two Bi sites and no moments."]}, "run_times": {"this_property": ["Our DFT code, r²SCAN+rVV10 single point with density of states (22 atoms, 147 k-points, 676-point k-mesh for the density of states, spin-polarised): 39 s on 16 vCPUs (AMD EPYC)."]}}